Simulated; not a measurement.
{"material": "amorphous SiO₂/largely crystalline HfO₂ with an oxide layer of 75% Mo and 25% Ta", "family": "dipole layers between amorphous silica and largely crystalline hafnia", "design": {"dopant": "Ta", "codopant": "Mo", "share": 75}, "added_cations_1e14_per_cm2": {"Mo": 5.44, "Ta": 1.81}, "method": "Learned potentials made this structure. NEP89 quenched the two films, and PET-MAD relaxed them, and then, with every mass set to 25 u, melted the middle of the stack at 5000 K, held it at 3200 K for 4.5 ps, cooled it to 1400 K in 9 ps and then to 100 K, and relaxed it. r²SCAN at 500 eV (PAW, Γ point, dipole correction) then relaxed it for up to 12 steps, towards 0.12 eV/Å. Atoms tagged 0 stayed where the potentials put them, and those tagged 2 moved as one body. The undoped stacks' and crystalline oxides' values were calculated beforehand in the DFT code, with the same PAW files. A threshold shift is the vacuum step of a blank, which is the same stack with a layer of HfO₂, less this stack's.", "check_against_measurements": "This method missed its check: for six elements, differences between mean shifts were 0.32 V off, where 0.25 was allowed and predicting no change gives 0.44. That supports a large change's direction, and not its size. The other quantities are unchecked. No measured shift was compared for Mo.", "limits": "There is no silicon channel, gate metal or fixed charge, and the layer was put at the interface by hand. The potentials have no explicit long-range electrostatics. PET-MAD's energies favour large dipoles more than r²SCAN's do, so it probably exaggerates differences between layers. The slab's free faces can set its gap. The melt's height is fixed by an assumed volume for each oxide, which the added thickness mostly repeats.", "note": "This is one small glass. Its step scatters from glass to glass by 0.6 to 1.2 V, depending on the layer, so only the mean of many is a prediction. A state's shares are as the DFT code divides it among the atoms, and another division would give other shares.", "zero_of_the_shifts": "The blank only adds HfO₂ to HfO₂, which should shift nothing, yet its vacuum step lies 0.26 ± 0.05 V from that of the stack with no layer, for an unknown cause. So the zero of these shifts is unsure by about that much, and those from the blank were mostly more negative than the measured ones.", "threshold_shift_of_all_cells_V": {"mean": -0.42, "standard_error": 0.08, "cells": 127, "mean_from_the_stack_with_no_layer": -0.156}, "r2SCAN": {"vacuum_step_hafnia_less_silica_eV": -1.138, "slab_gap_eV": 2.205, "highest_filled_state_shares": {"Si": 0.0, "O": 0.96, "Hf": 0.04, "Mo": 0.0, "Ta": 0.0}, "lowest_empty_state_shares": {"Si": 0.0, "O": 0.41, "Hf": 0.03, "Mo": 0.55, "Ta": 0.01}, "threshold_shift_V": -1.264, "largest_force_left_eV_per_angstrom": 0.104, "dopants": {"Mo": {"effective_coordination_number": 4.05, "oxygen_bond_angstrom": 1.782, "share_of_its_oxygens_on_Si": 0.23, "share_of_its_oxygens_on_Hf": 0.42}, "Ta": {"effective_coordination_number": 5.33, "oxygen_bond_angstrom": 1.965, "share_of_its_oxygens_on_Si": 0.36, "share_of_its_oxygens_on_Hf": 0.18}}, "Si_O_Si_bridges": 43, "oxygens_on_one_Si": 11, "O_O_bonds": 0}, "structure_from_the_learned_potentials": {"cell_angstrom": [10.5, 10.5, 30.0], "elements": "Si O O O O O Si Si Si O O Si O O O O Si O Si O O Si Si O O O Si O O Si O O Si Si O Si O Si O O Si Si Si O O O O O Si O O O O O O O O O Si O O O Si O Si O Si O O O Si O Hf Hf Hf O O O O O O O O O O O O Hf Hf Hf O O Hf Hf Hf O Hf Hf O Hf Hf O O O O O Hf O O O Hf Hf O Hf O O O Hf O Hf O O O O O O O O Hf O O O O O O Hf Hf Hf O Hf O O O O O Mo O O O Mo O O O O Mo O O Mo O O O Mo O Ta O O Mo O O O O O Ta O O", "tags": "1110001011101001010110000001010001111000110010010101001010110110100101012222112221122111111211222121212111221111211122122111122222122121222111221111111111111111111111111111111", "positions_angstrom": [[2.264, 7.278, 12.386], [8.871, 5.357, 9.737], [4.651, 10.215, 10.014], [1.648, 9.165, 5.438], [3.771, 7.743, 5.06], [7.476, 1.032, 5.701], [0.457, 3.013, 12.485], [8.667, 5.42, 8.114], [6.958, 5.027, 13.678], [1.279, 1.734, 11.882], [6.724, 4.044, 10.219], [5.131, 8.196, 5.847], [9.171, 8.732, 14.063], [7.151, 5.95, 7.994], [3.136, 3.356, 7.003], [6.749, 6.704, 10.671], [9.757, 3.975, 6.092], [5.787, 8.225, 15.516], [4.71, 3.02, 6.975], [0.86, 3.375, 13.984], [1.938, 4.344, 9.203], [0.182, 9.459, 6.054], [2.316, 7.725, 5.756], [6.136, 0.165, 7.723], [9.752, 8.157, 5.717], [8.655, 4.036, 7.28], [6.038, 0.501, 6.163], [0.041, 10.005, 12.285], [9.465, 2.635, 5.286], [1.866, 4.709, 10.79], [4.958, 1.707, 6.037], [1.26, 6.576, 5.337], [10.224, 6.617, 5.902], [3.462, 9.252, 10.493], [9.359, 2.528, 12.409], [5.862, 2.708, 9.951], [0.499, 2.925, 16.671], [5.891, 5.716, 7.005], [1.317, 1.88, 8.305], [0.708, 3.971, 6.809], [6.141, 10.46, 9.341], [7.582, 5.3, 10.751], [0.189, 0.71, 8.464], [9.818, 6.382, 7.473], [8.716, 8.152, 11.612], [0.458, 9.828, 7.63], [9.933, 0.17, 5.338], [6.752, 1.346, 9.917], [9.016, 1.282, 6.054], [2.927, 3.969, 11.74], [6.062, 6.858, 5.831], [10.285, 0.545, 9.989], [9.345, 1.273, 7.675], [4.539, 5.926, 7.897], [3.557, 7.881, 9.643], [2.402, 7.455, 7.366], [0.727, 7.627, 12.746], [9.585, 5.311, 5.164], [0.841, 0.349, 11.193], [2.128, 6.278, 11.119], [4.741, 8.423, 7.418], [6.065, 8.572, 12.408], [9.891, 8.572, 12.652], [5.104, 2.772, 8.52], [7.139, 8.193, 11.179], [5.697, 9.625, 5.341], [1.774, 3.389, 7.874], [0.448, 4.221, 11.407], [5.662, 4.224, 6.405], [7.912, 5.164, 12.346], [3.788, 7.325, 8.173], [7.013, 9.221, 9.928], [4.431, 4.319, 24.5], [7.931, 9.572, 24.518], [6.18, 1.655, 23.403], [7.931, 0.54, 23.126], [9.714, 10.492, 17.615], [2.283, 9.454, 20.44], [6.182, 8.277, 24.888], [4.432, 3.066, 22.915], [7.934, 8.321, 22.933], [1.133, 1.484, 19.258], [2.822, 1.812, 15.741], [6.178, 5.466, 24.933], [6.177, 0.221, 24.939], [3.724, 9.432, 14.599], [6.234, 2.134, 21.197], [9.671, 5.775, 19.489], [9.64, 9.795, 15.636], [4.184, 8.245, 20.786], [1.201, 5.718, 18.665], [4.431, 0.539, 23.118], [0.768, 8.294, 20.846], [1.054, 2.821, 20.81], [4.43, 9.573, 24.515], [0.93, 0.54, 23.119], [0.93, 4.321, 24.506], [8.036, 2.847, 20.636], [4.433, 8.319, 22.932], [3.238, 5.301, 18.848], [7.929, 4.319, 24.504], [4.831, 2.528, 11.149], [2.68, 0.223, 24.936], [10.009, 6.645, 21.203], [3.061, 4.298, 17.147], [2.786, 7.205, 17.179], [2.682, 6.909, 23.413], [9.677, 3.027, 24.879], [9.682, 9.508, 20.548], [9.715, 1.964, 21.334], [4.417, 2.936, 20.704], [8.884, 9.059, 18.872], [9.684, 8.28, 24.889], [10.083, 1.988, 18.13], [10.212, 3.756, 19.545], [6.491, 5.935, 17.356], [7.931, 5.795, 23.12], [9.68, 1.658, 23.407], [2.582, 4.14, 20.371], [9.682, 6.91, 23.414], [2.682, 5.468, 24.933], [4.891, 0.172, 16.62], [0.37, 8.173, 16.199], [7.534, 0.046, 15.801], [2.764, 1.686, 21.263], [2.682, 3.028, 24.871], [0.926, 3.067, 22.922], [9.682, 0.222, 24.94], [2.681, 1.656, 23.402], [7.93, 3.067, 22.918], [5.074, 4.55, 19.682], [9.68, 5.468, 24.934], [0.932, 5.792, 23.119], [3.337, 8.553, 12.005], [0.931, 8.318, 22.932], [6.338, 6.151, 19.627], [0.93, 9.574, 24.514], [6.181, 6.91, 23.412], [6.179, 3.025, 24.873], [3.07, 0.42, 19.278], [4.444, 6.967, 19.17], [4.655, 9.884, 19.854], [4.432, 5.792, 23.115], [2.681, 8.28, 24.886], [2.555, 7.08, 21.267], [2.767, 0.051, 15.702], [2.086, 10.097, 10.458], [5.8, 6.269, 13.732], [3.21, 6.857, 13.646], [4.192, 3.125, 12.856], [8.074, 7.147, 19.064], [1.128, 10.313, 15.093], [3.997, 1.54, 13.406], [1.132, 5.541, 15.802], [7.948, 6.48, 16.564], [8.235, 2.065, 18.848], [4.146, 2.026, 19.031], [8.34, 2.135, 13.864], [5.826, 3.882, 13.186], [7.095, 1.159, 13.307], [9.354, 5.658, 17.265], [6.284, 9.664, 16.626], [2.525, 10.103, 17.413], [1.952, 3.712, 15.675], [9.452, 1.262, 14.935], [0.061, 7.799, 18.765], [1.127, 6.835, 17.069], [7.885, 6.023, 14.858], [7.755, 3.71, 14.563], [3.383, 3.952, 14.331], [8.331, 8.255, 16.639], [6.853, 9.5, 18.31], [4.871, 7.901, 13.766], [5.977, 7.174, 21.245], [7.861, 4.812, 20.149]]}, "structure_after_r2SCAN": {"cell_angstrom": [10.5, 10.5, 30.0], "elements": "Si O O O O O Si Si Si O O Si O O O O Si O Si O O Si Si O O O Si O O Si O O Si Si O Si O Si O O Si Si Si O O O O O Si O O O O O O O O O Si O O O Si O Si O Si O O O Si O Hf Hf Hf O O O O O O O O O O O O Hf Hf Hf O O Hf Hf Hf O Hf Hf O Hf Hf O O O O O Hf O O O Hf Hf O Hf O O O Hf O Hf O O O O O O O O Hf O O O O O O Hf Hf Hf O Hf O O O O O Mo O O O Mo O O O O Mo O O Mo O O O Mo O Ta O O Mo O O O O O Ta O O", "tags": "1110001011101001010110000001010001111000110010010101001010110110100101012222112221122111111211222121212111221111211122122111122222122121222111221111111111111111111111111111111", "positions_angstrom": [[2.361, 7.148, 12.351], [8.928, 5.307, 9.72], [4.677, 10.162, 10.029], [1.648, 9.165, 5.438], [3.771, 7.743, 5.06], [7.476, 1.032, 5.701], [0.538, 2.831, 12.487], [8.667, 5.42, 8.114], [7.047, 4.733, 13.636], [1.388, 1.594, 11.835], [6.794, 3.962, 10.141], [5.131, 8.196, 5.847], [9.225, 8.41, 13.989], [7.151, 5.95, 7.994], [3.136, 3.356, 7.003], [6.817, 6.584, 10.684], [9.757, 3.975, 6.092], [5.833, 7.877, 15.471], [4.71, 3.02, 6.975], [0.896, 3.066, 14.015], [1.964, 4.276, 9.232], [0.182, 9.459, 6.054], [2.316, 7.725, 5.756], [6.136, 0.165, 7.723], [9.752, 8.157, 5.717], [8.655, 4.036, 7.28], [6.038, 0.501, 6.163], [0.063, 9.891, 12.283], [9.465, 2.635, 5.286], [1.929, 4.578, 10.831], [4.958, 1.707, 6.037], [1.26, 6.576, 5.337], [10.224, 6.617, 5.902], [3.509, 9.178, 10.518], [9.474, 2.263, 12.356], [5.909, 2.644, 9.916], [0.57, 2.456, 16.672], [5.891, 5.716, 7.005], [1.317, 1.88, 8.305], [0.708, 3.971, 6.809], [6.159, 10.391, 9.332], [7.65, 5.183, 10.734], [0.189, 0.71, 8.464], [9.818, 6.382, 7.473], [8.801, 8.064, 11.494], [0.458, 9.828, 7.63], [9.933, 0.17, 5.338], [6.783, 1.274, 9.9], [9.016, 1.282, 6.054], [2.962, 3.82, 11.801], [6.062, 6.858, 5.831], [10.316, 0.477, 9.987], [9.345, 1.273, 7.675], [4.539, 5.926, 7.897], [3.602, 7.822, 9.656], [2.402, 7.455, 7.366], [0.817, 7.51, 12.649], [9.585, 5.311, 5.164], [0.87, 0.224, 11.18], [2.24, 6.142, 11.094], [4.741, 8.423, 7.418], [6.168, 8.433, 12.386], [9.96, 8.416, 12.577], [5.104, 2.772, 8.52], [7.207, 8.09, 11.133], [5.697, 9.625, 5.341], [1.774, 3.389, 7.874], [0.512, 4.096, 11.468], [5.662, 4.224, 6.405], [7.984, 4.914, 12.302], [3.788, 7.325, 8.173], [7.015, 9.12, 9.883], [4.433, 3.536, 24.396], [7.933, 8.789, 24.414], [6.182, 0.872, 23.299], [7.933, -0.243, 23.022], [9.775, 9.929, 17.612], [2.319, 8.754, 20.432], [6.184, 7.494, 24.784], [4.434, 2.283, 22.811], [7.936, 7.538, 22.829], [1.144, 0.849, 19.156], [2.908, 1.419, 15.718], [6.18, 4.684, 24.829], [6.179, -0.562, 24.835], [3.836, 9.174, 14.548], [6.236, 1.452, 21.083], [9.638, 5.126, 19.388], [9.7, 9.376, 15.616], [4.209, 7.587, 20.71], [1.131, 5.145, 18.62], [4.433, -0.244, 23.014], [0.764, 7.616, 20.756], [1.052, 2.125, 20.733], [4.432, 8.791, 24.411], [0.932, -0.243, 23.015], [0.932, 3.538, 24.402], [8.032, 2.172, 20.541], [4.435, 7.536, 22.828], [3.146, 4.822, 19.008], [7.931, 3.536, 24.4], [4.906, 2.485, 11.136], [2.683, -0.56, 24.832], [10.008, 5.954, 21.104], [3.052, 3.862, 17.242], [2.746, 6.798, 17.29], [2.684, 6.126, 23.308], [9.679, 2.244, 24.775], [9.704, 8.846, 20.531], [9.701, 1.252, 21.221], [4.423, 2.286, 20.621], [8.882, 8.515, 18.835], [9.686, 7.497, 24.785], [10.108, 1.444, 18.054], [10.22, 3.115, 19.502], [6.46, 5.404, 17.268], [7.933, 5.012, 23.016], [9.682, 0.875, 23.303], [2.561, 3.458, 20.383], [9.684, 6.128, 23.31], [2.684, 4.685, 24.829], [4.994, -0.195, 16.616], [0.393, 7.717, 16.156], [7.624, -0.352, 15.789], [2.771, 0.968, 21.164], [2.684, 2.245, 24.767], [0.928, 2.284, 22.818], [9.684, -0.56, 24.836], [2.683, 0.874, 23.298], [7.932, 2.285, 22.814], [5.012, 3.953, 19.665], [9.682, 4.685, 24.83], [0.934, 5.009, 23.015], [3.419, 8.433, 12.003], [0.933, 7.535, 22.828], [6.331, 5.492, 19.512], [0.933, 8.791, 24.41], [6.183, 6.127, 23.308], [6.182, 2.242, 24.768], [3.089, -0.224, 19.279], [4.503, 6.391, 19.076], [4.686, 9.233, 19.804], [4.434, 5.01, 23.011], [2.683, 7.497, 24.782], [2.588, 6.288, 21.033], [2.827, -0.339, 15.677], [2.102, 9.953, 10.46], [5.902, 6.023, 13.563], [3.292, 6.662, 13.591], [4.233, 2.905, 12.87], [8.055, 6.562, 18.935], [1.186, 9.895, 15.081], [4.016, 1.286, 13.279], [1.182, 5.109, 15.794], [7.944, 6.033, 16.593], [8.24, 1.469, 18.728], [4.167, 1.362, 18.966], [8.513, 1.811, 13.835], [5.882, 3.593, 13.316], [7.243, 0.87, 13.276], [9.337, 5.108, 17.182], [6.364, 9.28, 16.615], [2.631, 9.588, 17.35], [2.014, 3.308, 15.736], [9.549, 0.879, 14.95], [0.039, 7.234, 18.7], [1.115, 6.386, 17.074], [7.862, 5.678, 14.857], [7.926, 3.39, 14.481], [3.428, 3.624, 14.39], [8.35, 7.813, 16.624], [6.902, 9.066, 18.307], [4.996, 7.638, 13.697], [5.997, 6.455, 21.162], [7.85, 4.147, 20.009]]}, "run_times": ["melt and quench of 2 cells with the learned potential PET-MAD, 64 runs (175 atoms): 2,414 to 6,155 s each on 4 vCPUs (AMD EPYC, Intel Xeon).", "r²SCAN relaxation, 128 runs (175 atoms): 132 to 1,248 s each on 16 vCPUs (AMD EPYC, Intel Xeon).", "HSE06 single point, 4 runs (175 atoms): 655 to 1,782 s each on 16 vCPUs (AMD EPYC, Intel Xeon)."]}